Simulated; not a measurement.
{"formula": "LiCmSe2", "space_group": "I4_1/amd", "property": "effective masses", "method": {"name": "r²SCAN without spin–orbit coupling or phonons, as the bare bands' conductivity masses, averaged over each edge's carriers at 300 K", "program": "The DFT code and BoltzTraP2 26.3.1", "known_error": "We have no test on magnets or on f bands, whose masses depend strongly on the functional."}, "notes": ["A carrier's mass is the harmonic mean over directions.", "The distance to the next band is the least at one k-point, among the states within 0.1 eV of the edge.", "The masses are averaged over magnetic domains.", "The moments are held in their order, which a real crystal may have lost at 300 K. Another order, even of nearly the same energy, can halve or double a heavy mass.", "In reality an actinide's 5f bands are much changed by spin–orbit coupling and by correlation, which are left out, so the figures for any edge that is made of them are only a rough guide.", "The remaining notes are on the crystal's structure and ground state.", "Nearly all the compounds of Cm from which the hull is built are copies of like elements' compounds, so a missing competing phase is likelier than usual.", "The gap in r²SCAN is typically 20 to 30% too narrow, by our tests.", "With spin–orbit coupling a gap in r²SCAN is usually too narrow, so it needn't be nearer the real one than the gap without.", "r²SCAN can choose the wrong magnetic order, or give one to a crystal that really has none."], "values": {"electron_mass_mₑ": 0.92, "electron_masses_by_direction_mₑ": {"in the ab plane": 1.2, "along c": 0.63}, "electron_density_of_states_mass_mₑ": 1.5, "effective_density_of_conduction_states_at_300_K_per_cm3": 4.7e+19, "distance_to_the_next_conduction_band_of_its_spin_eV": 0.01, "hole_mass_mₑ": 0.95, "hole_masses_by_direction_mₑ": {"in the ab plane": 0.93, "along c": 0.99}, "hole_density_of_states_mass_mₑ": 1.6, "effective_density_of_valence_states_at_300_K_per_cm3": 5e+19, "distance_to_the_next_valence_band_of_its_spin_eV": 0.0}, "structure": {"origin_choice": 2, "cell": {"a": 5.785, "c": 11.763}, "sites": [["Li", "4a", 0, 0.75, 0.125], ["Cm", "4b", 0, 0.25, 0.375], ["Se", "8e", 0, 0.25, 0.1276]], "relaxed_in": "r²SCAN", "starting_structure": "a calculated one, made by putting other elements into a structure from the Materials Project or the Crystallography Open Database, with its cell estimated from like compounds, by learned potentials and a fit to DFT's volumes"}, "ground_state": {"method": "r²SCAN", "program": "dft", "energy_above_hull_meV_per_atom": 10, "magnetic_order": "antiferromagnetic"}, "notes_on_the_results": {"notes": ["The magnetic cell is twice as large as the crystal's primitive cell. That folds the bands, so the next band can be the same one, brought from another wavevector.", "The remaining notes are on the crystal's structure and ground state.", "The crystal lies 10 meV per atom above another structure of this formula, one built by analogy with a form of LiPuSe₂, in space group R-3m."]}, "run_times": {"this_property": ["r²SCAN single point with band energies, 6 runs (16 atoms, 128 k-points, spin-polarised): from 75 s (bands at 320 k-points) to 3.2 min (bands at 255 k-points) on 16 vCPUs, summing to 13 min.", "BoltzTraP2, band interpolation and Boltzmann transport (16 atoms, 18 bands, 712 irreducible k-points): 44 s on 4 vCPUs (Intel Xeon).", "Together these used 3.5 vCPU-hours."]}}